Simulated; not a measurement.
{"formula": "Sr2Ir3", "space_group": "Cmce", "property": "electric field gradients and quadrupole couplings", "method": {"name": "r²SCAN", "program": "dft", "known_error": "These runs use's own PAW data, which differ from the ground state's."}, "notes": ["The gradients are for atoms at rest. Vzz is the tensor's principal value of largest size. A coupling is the size of eQVzz/h, for the isotope's tabulated quadrupole moment Q (Stone, IAEA, INDC(NDS)-0833, 2021). A site's number counts its element's sites in the structure's order.", "Spin–orbit coupling is left out, which can move the gradients at and beside Ir. In our tests it moved some heavy elements' by next to nothing, and Bi's in Bi₂Se₃ by over half."], "caution": "Some of these results are doubtful; see the notes after them.", "values": {"sites": {"Sr": {"Vzz_1e21_V_per_m2": -6.35, "asymmetry": 0.3, "isotope": "87Sr", "quadrupole_coupling_size_MHz": 46.8, "highest_NQR_line_MHz": 7.74}, "Ir1": {"Vzz_1e21_V_per_m2": 21.4, "asymmetry": 0.56, "Vzz_axis": "at 89° to its shortest bond (to Ir)", "isotope": "191Ir", "quadrupole_coupling_size_MHz": 423, "highest_NQR_line_MHz": 222}, "Ir2": {"Vzz_1e21_V_per_m2": 13.3, "asymmetry": 0.61, "Vzz_axis": "along b", "isotope": "191Ir", "quadrupole_coupling_size_MHz": 263, "highest_NQR_line_MHz": 139}}}, "structure": {"cell": {"a": 5.172, "b": 10.775, "c": 8.166}, "sites": [["Sr", "8f", 0, 0.156, 0.4047], ["Ir", "4a", 0, 0, 0], ["Ir", "8e", 0.25, 0.4141, 0.25]], "relaxed_in": "r²SCAN", "starting_structure": "a calculated one from the Alexandria database"}, "ground_state": {"method": "r²SCAN", "program": "dft", "energy_above_hull_meV_per_atom": 41, "magnetic_order": "none"}, "notes_on_the_results": {"notes": ["By Löwdin's projections in the DFT code, Ir1's d orbitals hold 7.99 electrons, and dxy + dx²−y² − (dxz + dyz)/2 − dz² is −0.25, with z along the axis of Vzz; Ir2's d orbitals hold 7.99 electrons, and dxy + dx²−y² − (dxz + dyz)/2 − dz² is −0.16, with z along the axis of Vzz. These counts move charge from anions to cations, so they compare only between sites with like neighbours, and to about 0.03 electron. A positive imbalance makes Vzz more positive, but uneven p orbitals, which aren't counted, often outweigh it.", "The gradient at Ir1 and Ir2 is less sure than the known error says.", "At Sr, a coarser mesh of k-points may change the gradient by up to a quarter, or by 0.04 × 10²¹ V/m² where it is small."]}, "run_times": {"this_property": ["r²SCAN single point with electric field gradients (10 atoms, 1,920 k-points): 4.8 min on 4 vCPUs (Intel Xeon).", "r²SCAN single point with electric field gradients on a coarser k-mesh as a check (10 atoms, 768 k-points): 53 s on 4 vCPUs (Intel Xeon).", "r²SCAN single point (10 atoms, 400 k-points): 32 s on 4 vCPUs (AMD EPYC).", "Together these used 25 vCPU-minutes."]}}